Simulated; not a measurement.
{"formula": "Hg2USe2", "space_group": "C2/m", "property": "orbital make-up of the electronic states", "method": {"name": "r²SCAN+rVV10, with Löwdin's projections of the states", "program": "our DFT code", "known_error": "In our tests on 61 crystals, our DFT code and VASP agreed within 0.05 eV on a centre and 1 point on a share nine times in ten, but another choice of orbitals often changes a share by 10 to 60% of itself, and typically moves a centre by 0.1 eV, or by 0.3 for an early metal's d and 0.7 for a metal's p."}, "notes": ["Our DFT code projects the states on free atoms' orbitals, made orthogonal by Löwdin's method, and our own script averages over energy, so counts and shares are approximate.", "A shell's centre is the mean energy of the middle 80% of its filled states, over all its element's atoms, and its marks are the means around their 10% and 90% points. Its count includes its share of the bonds, so a formally empty shell has one too.", "Energies are from the Fermi level, and states are counted down to −12 eV, or −17 for Hg 5d, U 6d and Se 4p. A shell may have gaps between its marks, so its centre is a mean and needn't be a level. Weight in a distant band can pull a mark far out, and the centre too.", "In reality the 5f states of U are much changed by spin–orbit coupling and by correlation, which are left out, so their figures are only a rough guide.", "Densities of states are of both spins, and are converged to about 5%, except beside narrow peaks and in dips. Those at the Fermi level are averaged over about 0.1 eV, so beside a steep edge they take in its tail.", "The rest of the states lies in shells that aren't named, such as most elements' outer s, or in no orbital, as between the atoms. Most metals' empty p shells aren't projected on, so their neighbours' counts and shares take in part of that weight.", "The d shell of U is wide enough to take in part of the neighbours' states, so its weight in the filled states and at the Fermi level can be too high.", "These states are calculated without spin–orbit coupling, which would split Hg 5d and Se 4p.", "The remaining notes are on the crystal's structure and ground state.", "A partly filled 5f shell has several states in r²SCAN, and a calculation can end in one that is up to 0.1 eV per atom above the lowest, with another gap and another ranking of the magnetic orders. In our tests, r²SCAN's volumes for metals with moments on uranium ran from 4% too small to 7% too large.", "DFT can miss strong correlation in the 5f bands of uranium, so the real states at the Fermi level may be quite different.", "r²SCAN+rVV10 can give a metal moments that are too large, or that the real one lacks, and can choose the wrong order."], "caution": "The crystal's structure or ground state is in some doubt; see the notes after the results.", "values": {"filled_shells": {"Hg 5d": {"electrons_per_atom": 10.0, "centre_eV": -6.89, "lower_mark_eV": -7.6, "upper_mark_eV": -6.0}, "U 6d": {"electrons_per_atom": 2.2, "centre_eV": null, "lower_mark_eV": null, "upper_mark_eV": -1.9}, "U 5f": {"electrons_per_atom": 3.0, "centre_eV": -0.73, "lower_mark_eV": -2.6, "upper_mark_eV": -0.2}, "Se 4p": {"electrons_per_atom": 4.5, "centre_eV": -3.16, "lower_mark_eV": -4.7, "upper_mark_eV": -1.9}}, "states_at_the_fermi_level_per_eV_per_atom": 0.41, "mean_states_per_eV_per_atom_in_ranges_from_the_fermi_level": {"−1.5 to 0 eV": 0.53, "−0.3 to 0 eV": 0.64, "0 to 0.3 eV": 0.33, "0 to 1.5 eV": 0.62}, "shares_at_the_fermi_level_percent": {"U 5f": 57, "Se 4p": 10, "U 6d": 9, "the rest": 24}, "states_at_the_fermi_level_per_eV_per_atom_of_its_element": {"Hg 5d": 0.005, "U 6d": 0.19, "U 5f": 1.16, "Se 4p": 0.098}}, "structure": {"cell": {"a": 7.5, "b": 4.28, "c": 9.159, "beta": 106.05}, "sites": [["Hg", "4i", 0.1377, 0, 0.4176], ["U", "2a", 0, 0, 0], ["Se", "4i", 0.3899, 0, 0.1687]], "relaxed_in": "r²SCAN+rVV10", "starting_structure": "a calculated one from the Alexandria database"}, "ground_state": {"method": "r²SCAN+rVV10", "program": "our DFT code", "energy_above_hull_meV_per_atom": 95, "magnetic_order": "ferromagnetic", "kind_of_order_is_decided_in_this_method": false}, "notes_on_the_results": {"notes": ["Part of U 6d lies far down, among the s bands, which pull its lower mark down to −13.1 eV, and can pull its centre too, which comes out at −4.60 eV, so neither is given as a value.", "Within 1.5 eV of the Fermi level the density of states, per eV and atom and averaged over about 0.1 eV, is highest (1.48) at the upper end of that range. Within 1.5 eV of the Fermi level it is lowest (0.098) at the lower end of that range.", "The remaining notes are on the crystal's structure and ground state.", "The crystal's relaxation moved far from the starting structure.", "The crystal's structure is within 0.1 Å of space group R-3m.", "The crystal's strongest bonds, judged by their lengths, formed layers before its relaxation, and now form a three-dimensional network.", "The ground state's moments on uranium are the spins alone, without the orbital moments that spin–orbit coupling brings. The real moments on uranium, and their order, may be quite different, and in many such metals they vanish.", "The magnetic order is undecided, since the lowest states are too close to rank with confidence."]}, "run_times": {"this_property": ["Our DFT code, r²SCAN+rVV10 single point with density of states (5 atoms, 10×10×10 k-mesh, 18×18×18 k-mesh for the density of states, spin-polarised): 5.4 min on 16 vCPUs (Intel Xeon)."]}}